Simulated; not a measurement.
{"material": "Bi(0001) on TiO₂(001) (anatase structure)", "family": "metal films on oxides and halides", "design": {"metal": "Bi(0001)", "substrate": "anatase(001)"}, "interface": "Bi(0001) on TiO₂(001) (anatase structure)", "metal_structure": "α-arsenic", "model": "A clean film on a clean face, at 0 K. It is strained to a common cell with at least six of its atoms to a layer, and never to a smaller one or a multiple of that, even where the two lattices match, so it usually meets the face at many different sites. The work of adhesion is the work to part them, or twice the metal's surface energy if that is less. The contact angle follows from it by the Young–Dupré equation.", "method": "r²SCAN+rVV10 with PAW at 450 eV, in the DFT code. The learned potential PET-MAD searched for the face's reconstruction and the film's placing, and DFT relaxed the lowest that it found, with the ceramic's lower half held and the film's outer layers rigid. There is no dipole correction. The metal's surface energy is for the film's own strain, by r²SCAN+rVV10, with its own PAW datasets and a smooth cutoff centred on 330 eV. The crystal was strained in the plane as the film is, and its planes' spacing was relaxed. A slab of eight such planes, with one cell in the plane and so no room to reconstruct, was relaxed along its normal, and counted from that crystal. Left free, its planes had moved sideways by under 0.5 Å. With no strain that method gives 0.31 J/m², against 0.31 at 450 eV in the DFT code. Each material's crystal, the ceramic's surface energy and an insulator's band edges were calculated once beforehand, and aren't among this design's timed runs. The crystals and edges are from the DFT code, and a surface energy whose method isn't given above is from the DFT code.", "check_against_measurements": {"summary": "The work of adhesion was compared with published wetting, mostly read at second hand (Harding 1970, Ogino 1973, Li 1992, Gladkikh 2015, and others). Nearly all is of liquid drops, whose works were divided by 0.78, the median ratio of the liquids' measured tensions to the calculated surface energies. On 46 pairs, changes were 0.73 J/m² off, against 0.84 for predicting none, but changes of substrate alone were no better than predicting none, and Fe, Co and Ni on silica came out about 1 J/m² too low. So the least change is supported only for a change of metal. A single contact angle, fitted to all pairs, does better, at 0.60. Pairs that reacted in the laboratory were left out, though some are allowed here, such as Ti on MgO. The angle was not scored, and the height and the barrier are unchecked. Three pairs that were found later, on Y₂O₃ and BaTiO₃, were missed by 0.4 to 0.6 J/m², and leave those figures nearly as they are. Only 16 of the listed crystals were compared, so the rest are unchecked, as are films of Sb, Bi and compounds.", "properties": {"work of adhesion": {"bar": "missed, with an error in a change of 0.73 J/m² where at most 0.45 was allowed, and 73% of signs right where 80% were needed", "least_change_taken_as_resolved": "0.8 J/m²"}}, "failed": {"a work of adhesion's change between two substrates": "an error in a change of 0.68 J/m², against a bar of 0.45 and 0.60 for predicting no change"}}, "warnings": ["A barrier below about 1 eV may be no barrier at all, since r²SCAN's Fermi level stops near its own conduction edge, which lies up to 0.8 eV below HSE06's.", "There is no Hubbard U, and no spin unless the metal is a magnet, so electrons that pass to the oxide's cations are poorly described.", "There is no spin–orbit coupling, which weakens the bonds of metallic bismuth, and lowers the conduction edge of a compound of lead or bismuth."], "caution": "Some of these results are doubtful; see the notes after them.", "work_of_adhesion_J_per_m2": 0.39, "work_to_part_J_per_m2": 0.39, "work_to_part_before_sides_relax_J_per_m2": 0.41, "work_to_part_by_PET_MAD_J_per_m2": 0.2, "given_back_as_sides_relax_J_per_m2": {"film": 0.0, "ceramic": 0.01}, "contact_angle_degrees": 55, "metal_surface_energy_J_per_m2": 0.25, "ceramic_surface_energy_mean_of_both_faces_J_per_m2": 1.35, "first_layer_above_highest_ceramic_atom_angstrom": 2.57, "first_layer_to_nearest_ceramic_atom": {"Bi–O": {"least_angstrom": 3.14, "mean_angstrom": 3.33, "film_atoms": 7, "film_atoms_near_the_least": 6, "near_means_within_angstrom": 0.35}, "Bi–Ti": {"least_angstrom": 3.61, "mean_angstrom": 3.78, "film_atoms": 7, "film_atoms_near_the_least": 5, "near_means_within_angstrom": 0.35}}, "in_the_top_angstrom_of_a_cell_of_the_bare_face": "2 O and 1 Ti", "area_angstrom2": 114.0, "film_principal_strains": [-0.0356, -0.0455], "angle_as_laid_between_film_shortest_in_plane_bond_and_face_shortest_repeat_degrees": 0.0, "k_mesh": [4, 2, 1], "electron_barrier_with_HSE06_edges_eV": 0.1, "ceramic_HSE06_gap_on_its_mesh_eV": 3.67, "barrier_range_over_the_middle_atoms_eV": 0.38, "barrier_definition": "The bulk's HSE06 conduction edge, lined up on the electrostatic potential at the slab's middle atoms, less the slab's r²SCAN+rVV10 Fermi level. The range is the span of those atoms' line-ups. That span is between single sites of a thin, relaxed slab, and isn't the mean's error. In 173 test designs the innermost atoms alone moved the mean by at most about 0.25 eV.", "bulk_HSE06_and_r2SCAN_edges_seconds_on_16_CPUs": 140, "crystals": ["Bi is indexed in R-3m, with a = 4.521 Å, c = 12.034 Å, as DFT relaxed it. It started from the Crystallography Open Database's entry 9009658, which PET-MAD relaxed first."], "structure_relaxed_by_PET_MAD": {"cell_angstrom": [[-7.551, 0.0, 0.0], [-3.776, -15.103, 0.0], [0.0, 0.0, 32.193]], "elements": ["O", "O", "O", "O", "O", "O", "O", "O", "Ti", "Ti", "Ti", "Ti", "Ti", "Ti", "Ti", "Ti", "O", "O", "O", "O", "O", "O", "O", "O", "O", "O", "O", "O", "O", "O", "O", "O", "Ti", "Ti", "Ti", "Ti", "Ti", "Ti", "Ti", "Ti", "O", "O", "O", "O", "O", "O", "O", "O", "O", "O", "O", "O", "O", "O", "O", "O", "Ti", "Ti", "Ti", "Ti", "Ti", "Ti", "Ti", "Ti", "O", "O", "O", "O", "O", "O", "O", "O", "O", "O", "O", "O", "O", "O", "O", "O", "Ti", "Ti", "Ti", "Ti", "Ti", "Ti", "Ti", "Ti", "O", "O", "O", "O", "O", "O", "O", "O", "Bi", "Bi", "Bi", "Bi", "Bi", "Bi", "Bi", "Bi", "Bi", "Bi", "Bi", "Bi", "Bi", "Bi", "Bi", "Bi", "Bi", "Bi", "Bi", "Bi", "Bi", "Bi", "Bi", "Bi", "Bi", "Bi", "Bi", "Bi", "Bi", "Bi", "Bi", "Bi", "Bi", "Bi", "Bi", "Bi", "Bi", "Bi", "Bi", "Bi", "Bi", "Bi"], "positions_angstrom": [[-7.55, -9.641, 5.5], [-7.55, -5.865, 5.5], [-7.55, -2.09, 5.5], [-3.775, -9.641, 5.5], [-3.775, -5.865, 5.5], [-3.775, -2.09, 5.5], [-7.55, -13.416, 5.5], [-3.775, -13.416, 5.5], [-7.551, -11.29, 6.056], [-7.551, -7.514, 6.056], [-7.551, -3.739, 6.056], [-3.775, -11.29, 6.056], [-3.775, -7.514, 6.056], [-3.775, -3.739, 6.056], [-7.551, -15.066, 6.056], [-3.775, -15.066, 6.056], [-5.663, -11.521, 6.418], [-5.663, -7.745, 6.418], [-5.663, -3.97, 6.418], [-9.439, -11.521, 6.418], [-9.439, -7.745, 6.418], [-1.887, -3.97, 6.418], [-1.887, -0.194, 6.418], [-5.663, -0.194, 6.418], [-7.551, -11.235, 7.98], [-7.551, -7.46, 7.98], [-7.551, -3.684, 7.98], [-3.775, -11.235, 7.98], [-3.775, -7.46, 7.98], [-3.775, -3.684, 7.98], [-7.551, -15.011, 7.98], [-3.775, -15.011, 7.98], [-5.662, -11.36, 8.373], [-5.662, -7.584, 8.373], [-5.662, -3.809, 8.373], [-9.438, -11.36, 8.373], [-9.438, -7.584, 8.373], [-1.887, -3.809, 8.373], [-1.887, -0.033, 8.373], [-5.662, -0.033, 8.373], [-5.664, -9.439, 8.784], [-5.664, -5.664, 8.784], [-5.664, -1.888, 8.784], [-9.439, -9.439, 8.784], [-1.888, -5.664, 8.784], [-1.888, -1.888, 8.784], [-5.664, -13.215, 8.784], [-9.439, -13.215, 8.784], [-5.653, -11.326, 10.369], [-5.651, -7.55, 10.368], [-5.649, -3.774, 10.368], [-9.427, -11.326, 10.37], [-1.876, -7.551, 10.369], [-1.876, -3.773, 10.371], [-1.876, 0.001, 10.371], [-5.65, 0.001, 10.37], [-5.653, -9.486, 10.758], [-5.65, -5.711, 10.759], [-5.649, -1.937, 10.761], [-9.426, -9.487, 10.759], [-1.874, -5.714, 10.762], [-1.874, -1.939, 10.764], [-5.652, -13.265, 10.76], [-9.427, -13.263, 10.76], [-7.541, -9.347, 11.162], [-7.54, -5.571, 11.161], [-7.539, -1.795, 11.166], [-3.764, -9.348, 11.162], [-3.76, -5.572, 11.164], [-3.76, -1.795, 11.168], [-7.539, -13.123, 11.163], [-3.765, -13.122, 11.164], [-5.652, -9.611, 12.733], [-5.65, -5.848, 12.725], [-5.648, -2.077, 12.73], [-9.429, -9.609, 12.737], [-1.874, -5.847, 12.742], [-1.874, -2.07, 12.751], [-5.652, -13.39, 12.744], [-9.428, -13.39, 12.734], [-7.54, -9.392, 13.084], [-7.534, -5.624, 13.085], [-7.532, -1.841, 13.088], [-3.767, -9.395, 13.08], [-3.766, -5.638, 13.085], [-3.765, -1.851, 13.088], [-7.542, -13.166, 13.083], [-3.764, -13.159, 13.081], [-7.542, -11.496, 13.652], [-7.538, -7.725, 13.659], [-7.539, -3.957, 13.66], [-3.77, -11.482, 13.645], [-3.77, -7.718, 13.662], [-3.763, -3.97, 13.684], [-3.767, -0.182, 13.664], [-7.539, -0.168, 13.651], [-5.837, -6.179, 16.376], [-1.998, -4.004, 16.26], [-5.854, -1.849, 16.392], [-5.8, -10.493, 16.361], [-9.555, -8.32, 16.335], [-5.784, -14.797, 16.297], [-9.59, -12.631, 16.38], [-7.068, -8.349, 18.066], [-3.276, -6.137, 17.986], [-7.096, -4.024, 18.064], [-7.057, -12.668, 18.031], [-3.287, -10.454, 18.048], [-3.277, -1.861, 17.976], [-10.867, -14.783, 18.069], [-8.336, -6.168, 21.069], [-4.56, -4.011, 21.069], [-0.785, -1.853, 21.069], [-8.336, -10.483, 21.069], [-4.56, -8.326, 21.069], [-8.336, -14.798, 21.069], [-4.56, -12.641, 21.069], [-5.819, -6.168, 22.682], [-2.043, -4.011, 22.682], [-5.819, -1.853, 22.682], [-5.819, -10.483, 22.682], [-9.594, -8.326, 22.682], [-5.819, -14.798, 22.682], [-9.594, -12.641, 22.682], [-7.077, -8.326, 25.08], [-3.302, -6.168, 25.08], [-7.077, -4.011, 25.08], [-7.077, -12.641, 25.08], [-3.302, -10.483, 25.08], [-3.302, -1.853, 25.08], [-10.853, -14.798, 25.08], [-8.336, -6.168, 26.693], [-4.56, -4.011, 26.693], [-0.785, -1.853, 26.693], [-8.336, -10.483, 26.693], [-4.56, -8.326, 26.693], [-8.336, -14.798, 26.693], [-4.56, -12.641, 26.693]]}, "structure_relaxed_by_DFT": {"cell_angstrom": [[-7.551, 0.0, 0.0], [-3.776, -15.103, 0.0], [0.0, 0.0, 32.193]], "elements": ["O", "O", "O", "O", "O", "O", "O", "O", "Ti", "Ti", "Ti", "Ti", "Ti", "Ti", "Ti", "Ti", "O", "O", "O", "O", "O", "O", "O", "O", "O", "O", "O", "O", "O", "O", "O", "O", "Ti", "Ti", "Ti", "Ti", "Ti", "Ti", "Ti", "Ti", "O", "O", "O", "O", "O", "O", "O", "O", "O", "O", "O", "O", "O", "O", "O", "O", "Ti", "Ti", "Ti", "Ti", "Ti", "Ti", "Ti", "Ti", "O", "O", "O", "O", "O", "O", "O", "O", "O", "O", "O", "O", "O", "O", "O", "O", "Ti", "Ti", "Ti", "Ti", "Ti", "Ti", "Ti", "Ti", "O", "O", "O", "O", "O", "O", "O", "O", "Bi", "Bi", "Bi", "Bi", "Bi", "Bi", "Bi", "Bi", "Bi", "Bi", "Bi", "Bi", "Bi", "Bi", "Bi", "Bi", "Bi", "Bi", "Bi", "Bi", "Bi", "Bi", "Bi", "Bi", "Bi", "Bi", "Bi", "Bi", "Bi", "Bi", "Bi", "Bi", "Bi", "Bi", "Bi", "Bi", "Bi", "Bi", "Bi", "Bi", "Bi", "Bi"], "positions_angstrom": [[-7.55, -9.641, 5.5], [-7.55, -5.865, 5.5], [-7.55, -2.09, 5.5], [-3.775, -9.641, 5.5], [-3.775, -5.865, 5.5], [-3.775, -2.09, 5.5], [-7.55, -13.416, 5.5], [-3.775, -13.416, 5.5], [-7.551, -11.29, 6.056], [-7.551, -7.514, 6.056], [-7.551, -3.739, 6.056], [-3.775, -11.29, 6.056], [-3.775, -7.514, 6.056], [-3.775, -3.739, 6.056], [-7.551, -15.066, 6.056], [-3.775, -15.066, 6.056], [-5.663, -11.521, 6.418], [-5.663, -7.745, 6.418], [-5.663, -3.97, 6.418], [-9.439, -11.521, 6.418], [-9.439, -7.745, 6.418], [-1.887, -3.97, 6.418], [-1.887, -0.194, 6.418], [-5.663, -0.194, 6.418], [-7.551, -11.235, 7.98], [-7.551, -7.46, 7.98], [-7.551, -3.684, 7.98], [-3.775, -11.235, 7.98], [-3.775, -7.46, 7.98], [-3.775, -3.684, 7.98], [-7.551, -15.011, 7.98], [-3.775, -15.011, 7.98], [-5.662, -11.36, 8.373], [-5.662, -7.584, 8.373], [-5.662, -3.809, 8.373], [-9.438, -11.36, 8.373], [-9.438, -7.584, 8.373], [-1.887, -3.809, 8.373], [-1.887, -0.033, 8.373], [-5.662, -0.033, 8.373], [-5.664, -9.439, 8.784], [-5.664, -5.664, 8.784], [-5.664, -1.888, 8.784], [-9.439, -9.439, 8.784], [-1.888, -5.664, 8.784], [-1.888, -1.888, 8.784], [-5.664, -13.215, 8.784], [-9.439, -13.215, 8.784], [-5.67, -11.332, 10.36], [-5.669, -7.556, 10.359], [-5.667, -3.78, 10.36], [-9.445, -11.33, 10.362], [-1.894, -7.555, 10.362], [-1.892, -3.779, 10.362], [-1.893, -0.004, 10.362], [-5.668, -0.003, 10.361], [-5.672, -9.461, 10.767], [-5.67, -5.685, 10.766], [-5.669, -1.909, 10.768], [-9.445, -9.46, 10.77], [-1.89, -5.686, 10.771], [-1.89, -1.912, 10.772], [-5.67, -13.238, 10.77], [-9.446, -13.236, 10.768], [-7.559, -9.369, 11.182], [-7.558, -5.593, 11.181], [-7.558, -1.817, 11.184], [-3.782, -9.366, 11.184], [-3.777, -5.591, 11.186], [-3.776, -1.817, 11.188], [-7.556, -13.144, 11.185], [-3.783, -13.142, 11.183], [-5.671, -9.605, 12.735], [-5.668, -5.834, 12.725], [-5.667, -2.057, 12.728], [-9.447, -9.6, 12.747], [-1.892, -5.827, 12.757], [-1.891, -2.054, 12.761], [-5.67, -13.378, 12.751], [-9.446, -13.378, 12.735], [-7.556, -9.397, 13.103], [-7.548, -5.618, 13.104], [-7.548, -1.837, 13.106], [-3.785, -9.396, 13.098], [-3.784, -5.633, 13.1], [-3.784, -1.853, 13.104], [-7.56, -13.176, 13.103], [-3.78, -13.163, 13.101], [-7.565, -11.51, 13.673], [-7.556, -7.731, 13.665], [-7.551, -3.948, 13.658], [-3.792, -11.484, 13.656], [-3.798, -7.719, 13.671], [-3.794, -3.964, 13.69], [-3.792, -0.186, 13.681], [-7.558, -0.162, 13.653], [-5.846, -6.167, 16.269], [-1.946, -3.998, 16.235], [-5.849, -1.867, 16.295], [-5.803, -10.467, 16.251], [-9.523, -8.338, 16.273], [-5.738, -14.777, 16.244], [-9.588, -12.661, 16.278], [-7.035, -8.329, 18.006], [-3.29, -6.152, 17.91], [-7.045, -4.025, 18.027], [-7.057, -12.636, 17.946], [-3.29, -10.487, 17.961], [-3.279, -1.844, 17.913], [-10.826, -14.8, 18.017], [-8.328, -6.165, 20.687], [-4.553, -4.008, 20.687], [-0.777, -1.85, 20.687], [-8.328, -10.48, 20.687], [-4.553, -8.323, 20.687], [-8.328, -14.795, 20.687], [-4.553, -12.638, 20.687], [-5.811, -6.165, 22.3], [-2.036, -4.008, 22.3], [-5.811, -1.85, 22.3], [-5.811, -10.48, 22.3], [-9.587, -8.323, 22.3], [-5.811, -14.795, 22.3], [-9.587, -12.638, 22.3], [-7.07, -8.323, 24.698], [-3.294, -6.165, 24.698], [-7.07, -4.008, 24.698], [-7.07, -12.638, 24.698], [-3.294, -10.48, 24.698], [-3.294, -1.85, 24.698], [-10.846, -14.795, 24.698], [-8.328, -6.165, 26.311], [-4.553, -4.008, 26.311], [-0.777, -1.85, 26.311], [-8.328, -10.48, 26.311], [-4.553, -8.323, 26.311], [-8.328, -14.795, 26.311], [-4.553, -12.638, 26.311]]}, "notes_on_the_results": {"warnings": ["To fit the cell, the film's area is reduced by over 5%. The metal's surface energy is that strained film's. The comparison with measurements used unstrained ones, so it doesn't test this one.", "The work to part, the contact angle and any cap on the work of adhesion are the strained film's too. A thick film or a drop would shed the strain, and its values would need a less strained cell."]}, "run_times": ["search of a film's placings with PET-MAD (138 atoms): 101 s on 16 vCPUs (AMD EPYC).", "r²SCAN+rVV10 relaxation of a slab, 5 runs (42 to 138 atoms): 36 to 553 s each on 16 vCPUs (AMD EPYC).", "r²SCAN+rVV10 levels of a slab (138 atoms): 126 s on 16 vCPUs (AMD EPYC).", "r²SCAN+rVV10 relaxation of a metal's crystal and slab, 4 runs (2 to 8 atoms): 14 to 29 s each on 16 vCPUs (AMD EPYC, Intel Xeon)."]}